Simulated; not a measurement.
{"formula": "C6H11Cd2Cl5N2O3", "space_group": "P-1", "property": "band gap under pressure", "method": {"name": "r²SCAN+rVV10, from cells of slightly less and more volume with the shape and atoms relaxed, at 0 K", "program": "dft", "known_error": "In our tests of r²SCAN on nine mostly stiff crystals without moments, the gap's dE/d ln V was on average 1.0 eV from the measured one and its dE/dP 7 meV per GPa, though a soft crystal's error per GPa can be many times that."}, "notes": ["Its molecules, chains or layers are only weakly bound to one another, so the modulus, and any slope per GPa, is rough.", "The remaining notes are on the crystal's structure and ground state.", "The gap in r²SCAN+rVV10 is typically 20 to 30% too narrow, by our tests."], "structure": {"cell": {"a": 7.478, "b": 10.089, "c": 10.269, "alpha": 73.44, "beta": 81.41, "gamma": 84.9}, "sites": [["N", "2i", 0.1843, 0.1914, 0.4764], ["N", "2i", 0.2366, -0.0084, 0.4371], ["H", "2i", -0.0118, 0.1005, 0.0844], ["H", "2i", 0.0348, 0.3546, 0.5345], ["H", "2i", 0.106, 0.3867, 0.3563], ["H", "2i", 0.1603, 0.1666, 0.2775], ["H", "2i", 0.2354, 0.132, 0.6866], ["H", "2i", 0.2154, 0.7886, 0.4323], ["H", "2i", 0.1855, 0.0562, 0.0314], ["H", "2i", 0.1936, 0.9179, 0.2751], ["H", "2i", 0.3033, 0.8748, 0.6364], ["H", "2i", 0.3781, 0.5703, 0.5118], ["H", "2i", 0.4096, 0.8711, 0.3314], ["Cd", "2i", 0.1517, 0.3511, 0.955], ["Cd", "2i", 0.3489, 0.6714, 0.0328], ["C", "2i", 0.1459, 0.3384, 0.458], ["C", "2i", 0.1893, 0.1237, 0.3814], ["C", "2i", 0.2305, 0.0999, 0.5958], ["C", "2i", 0.264, 0.974, 0.571], ["C", "2i", 0.2657, 0.8853, 0.3641], ["C", "2i", 0.3103, 0.4073, 0.4731], ["O", "2i", 0.1158, 0.1188, 0.0804], ["O", "2i", 0.2672, 0.5263, 0.4983], ["O", "2i", 0.4634, 0.3537, 0.4635], ["Cl", "2i", 0.0626, 0.6763, 0.2081], ["Cl", "2i", 0.1333, 0.6245, 0.8583], ["Cl", "2i", 0.3106, 0.9265, 0.9096], ["Cl", "2i", 0.3618, 0.3866, 0.1282], ["Cl", "2i", 0.4359, 0.316, 0.7975]], "relaxed_in": "r²SCAN+rVV10", "starting_structure": "a measured one from the Crystallography Open Database"}, "values": {"gap_slope_with_pressure_meV_per_GPa": 60.3, "gap_slope_with_log_volume_eV": -1.02, "least_direct_gap_slope_with_log_volume_eV": -1.01, "hydrostatic_bulk_modulus_GPa": 17.0}, "ground_state": {"method": "r²SCAN+rVV10", "program": "dft", "energy_above_hull_meV_per_atom": 146, "band_gap_eV": 4.72, "magnetic_order": "none"}, "notes_on_the_results": {"notes": ["With 2% less and more volume (steps of 0.02 in ln V), and the shape and atoms relaxed, the pressure changes by +0.37 and −0.31 GPa, which is a bulk modulus of 17.0 GPa. Each 1% of volume changes a by 0.32%, b by 0.29% and c by 0.27%, and the angles too.", "The r²SCAN+rVV10 gap changes by +20 meV when squeezed and by −21 meV when stretched, so dE/d ln V is −1.02 eV and dE/dP is 60.3 meV per GPa.", "The gap stays direct, so the least direct gap has nearly the same slope.", "The remaining notes are on the crystal's structure and ground state.", "Its volume ends 5% smaller than in the measured structure from which it began. The calculation leaves out thermal and zero-point expansion."]}, "run_times": {"this_property": ["r²SCAN+rVV10 relaxation in a fixed cell, 9 runs (58 atoms, 60 k-points): from 47 s (6 steps) to 3.7 min (10 steps) on 16 vCPUs, summing to 20 min.", "r²SCAN+rVV10 single point with band energies, 3 runs (58 atoms, bands at 66 k-points): from 22 s to 61 s (both of those: 12 k-points) on 16 vCPUs, summing to 2.1 min.", "Together these used 5.8 vCPU-hours."]}}